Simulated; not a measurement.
{"formula": "SrY2O4", "space_group": "Fd-3m", "property": "point defect", "of": {"defect": "Y on Sr's site"}, "method": {"name": "r²SCAN supercell at one k-point, searched from several starting structures in PBEsol, corrected for its size, and set against HSE06's band edges", "program": "VASP 6.6.1, with our DFT code for the band edges and the permittivity, and pydefect 0.10.1 for the correction"}, "notes": ["Charges from +1 to −1 were calculated, in a supercell of 56 atoms whose images lie 9.8 Å apart. There, at one mean-value k-point, away from Γ, VASP relaxed nine defect structures with PBEsol, and then, with r²SCAN, the best at each charge that the defect held. A relaxation stops, often at its first step in the second functional, once it is predicted to gain under 4 meV more in the first or 8 meV in the second, and that gain is counted. One that runs out of steps may have up to 50 meV left. The size correction (after Kumagai and Oba) uses a static permittivity of 13.0.", "Only the nearest neighbours are listed, so longer bonds may be left out. Where Y has a partly filled d shell, its levels are less sure, since r²SCAN misplaces such a shell. HSE06 often makes so wide a gap too narrow, by a few tenths of an eV or, in the widest, by over 2 eV, so levels may lie further from one edge or both than is given, and one just inside the true gap may be missed. The edges' error also passes into the formation energies of charged states, and of those with a shallow or localised carrier.", "The remaining notes are on the crystal's structure and ground state.", "The gap in r²SCAN is typically 20 to 30% too narrow, by our tests."], "caution": "Some of these results are doubtful; see the notes after them.", "structure": {"origin_choice": 2, "cell": {"a": 9.78}, "sites": [["Sr", "8a", 0.125, 0.125, 0.125], ["Y", "16d", 0.5, 0.5, 0.5], ["O", "32e", 0.2669, 0.2669, 0.2669]], "relaxed_in": "r²SCAN", "starting_structure": "a calculated one from the Open Quantum Materials Database"}, "values": {"host_band_gap_eV": 5.28, "stable_charges": [1, 0], "further_charges_may_be_stable": true, "transition_levels": [{"charges": "+1/0", "above_valence_band_eV": null, "below_conduction_band_eV": null}], "formation_energy_with_fermi_level_at_valence_band_top_eV": {"+1": -3.87, "0": null}, "formation_energy_with_fermi_level_in_mid_gap_eV": -1.23, "growth_for_these_energies": {"favours_the_defect": "most", "chemical_potentials_from_elements_at_0_K_eV": {"Y": -0.75, "Sr": 0.0}, "in_equilibrium_with": ["the phases into which the crystal would decompose, in its place", "elemental Sr", "solid SrO from the Materials Project", "solid Y₂O₃ from the Materials Project"]}, "opposite_growth": {"chemical_potentials_from_elements_at_0_K_eV": {"Y": -8.03, "Sr": -4.85}, "in_equilibrium_with": ["the phases into which the crystal would decompose, in its place", "O₂ gas at 1000 K and 1 bar", "solid SrO from the Materials Project", "solid Y₂O₃ from the Materials Project"], "adds_to_formation_energy_eV": 2.42}, "unpaired_electrons": {"+1": 0, "0": 1}}, "ground_state": {"method": "r²SCAN", "program": "our DFT code", "energy_above_hull_meV_per_atom": 26, "magnetic_order": "none"}, "notes_on_the_results": {"notes": ["Aligned by the mean electrostatic potential, HSE06's valence-band top lies 0.72 eV below r²SCAN's, and its conduction-band bottom 0.19 eV above r²SCAN's, whose gap is 4.36 eV with the supercell's settings. Unless it is said below, a deep level stays put while those edges move, so its depth changes by that edge's shift.", "It isn't known whether the defect can turn negative.", "At a charge of +1, it has 4 O at 2.20 Å, where Sr had 4 O at 2.40 Å. At a charge of 0 the defect has the localised electron. It is shared by two Y, which close from 4.05 to 3.85 Å and hold 27% and 15% of its orbital.", "These energies put the crystal 16 meV per atom above its competing phases of other formulas, which is within the functional's error, so it is taken as level with them, which narrows the chemical potentials' range or fixes them.", "The following capture's numbers are only for information, and aren't settled, since the energy of one of its two charges isn't. At a charge of 0 the defect can capture a hole from the valence-band top, which frees 5.00 eV. The atoms then move, by 2.4 amu^½ Å in mass-weighted distance, and give 1.13 eV to phonons, so the emission peaks at 3.87 eV. Of that relaxation, 0.38 eV is the correction for the cell's size, mostly for the ions' polarisation beyond it. The motion and its forces are only those within the cell. By the forces that set off that motion, the phonons' mean energy is 50 meV, and so the Huang–Rhys factor is 23. That makes the band 0.56 eV wide at half its height in the cold, and 0.65 eV at 300 K. The two states' parabolas cross 3.3 eV up, which is the classical barrier to capture without light. Any error in HSE06's gap passes into these energies.", "At a charge of −1 the extra electrons spread widely from each of the search's usual starting structures that settled in PBEsol, whose conduction band lies too low. So three distorted starting structures were relaxed again at a k-point where that band lies 0.78 eV higher. None gave a settled structure with those electrons localised in the gap. A DX centre isn't ruled out.", "At a charge of 0 the electron is loosely trapped. In our tests such ones came out up to 1.1 eV deeper than in HSE06, so that charge's energy and levels aren't settled.", "These numbers aren't settled, and are only for information. With the Fermi level at the valence-band top, the formation energy came out at 1.13 eV at a charge of 0. A localised carrier's energy is from an orbital of the distorted cell without it, and moves with its band edge from r²SCAN to HSE06. Counted from the valence-band top, the runs put the level (+1/0) at 5.00 eV.", "O₂ is taken as no richer than at 1000 K and 1 bar, and all else is at 0 K. With the Fermi level less than 3.87 eV above the valence-band top its energy is below zero, so it would form until it had pushed the Fermi level back.", "The remaining notes are on the crystal's structure and ground state.", "The crystal lies 26 meV per atom above another structure of this formula, a measured one (COD 2002282) in space group Pnma."], "on_the_method": {"known_error": "This sort of defect wasn't checked systematically, but donors' levels deeper than 0.1 eV were 0.4 eV from measured ones on average, and anion vacancies' 0.6 eV; formation energies were 0.5 eV off for Schottky and Frenkel pairs, nearly all in halides, and a like calculation of neutral oxygen vacancies was 0.8 eV off."}}, "run_times": {"this_property": ["Our DFT code, r²SCAN single point (14 atoms, 4×4×4 k-mesh): 7 s on 4 vCPUs (AMD EPYC).", "Our DFT code, HSE06 single point with band energies (14 atoms, 3×3×3 k-mesh, bands at 1 k-point): 18 s on 16 vCPUs (AMD EPYC).", "Our DFT code, r²SCAN single point with band energies (14 atoms, 5×5×5 k-mesh, bands at 4 k-points): 9 s on 4 vCPUs (AMD EPYC).", "Our DFT code, r²SCAN DFPT Γ-point phonons, permittivity and Born charges with their ground state (14 atoms, 4×4×4 k-mesh, further k-points of its own for the field's response): 29 s on 16 vCPUs (AMD EPYC).", "pydefect, finite-size charge corrections, 12 runs: 2 s each on 4 vCPUs, summing to 24 s.", "Its runs, timed or not, include those on the perfect crystal, and any on an element, but not those behind its hull of competing phases."]}}